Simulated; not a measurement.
{"formula": "Ti5NiRu4", "space_group": "P4/mmm", "property": "electric field gradients and quadrupole couplings", "method": {"name": "r²SCAN", "program": "dft", "known_error": "In our tests on 74 crystals, none a known magnet or with a U, 83 quadrupole couplings lay typically 10% from the measured ones, but small ones can be far off, and in four salts with nearly degenerate d orbitals Fe's Mössbauer splittings were mostly 1.6 to 3 times too large."}, "notes": ["The gradients are those of the magnetic state, whose order, uneven filling of the orbitals or slight distortion can give a site a gradient or an asymmetry that the structure's symmetry forbids. An NQR line leaves out the hyperfine field of that order, which would split it.", "The remaining notes are on the crystal's structure and ground state.", "r²SCAN can give a metal moments that are too large, or that the real one lacks, and can choose the wrong order."], "caution": "Some of these results are doubtful; see the notes after them.", "values": {"sites": null}, "structure": {"cell": {"a": 3.067, "c": 15.119}, "sites": [["Ti", "1a", 0, 0, 0], ["Ti", "2g", 0, 0, 0.2024], ["Ti", "2g", 0, 0, 0.4036], ["Ni", "1d", 0.5, 0.5, 0.5], ["Ru", "2h", 0.5, 0.5, 0.1014], ["Ru", "2h", 0.5, 0.5, 0.3046]], "relaxed_in": "r²SCAN", "starting_structure": "a calculated one from the Alexandria database"}, "ground_state": {"method": "r²SCAN", "program": "dft", "energy_above_hull_meV_per_atom": 17, "magnetic_order": "antiferromagnetic"}, "notes_on_the_results": {"notes": ["The gradients are for atoms at rest. Vzz is the tensor's principal value of largest size, in 10²¹ V/m², and η its asymmetry. C_Q is the size of eQVzz/h, for ⁴⁹Ti, which has spin 7/2 and Q = +247 mb (Stone, IAEA, INDC(NDS)-0833, 2021). A site's number counts its element's sites in the structure's order. None is given as a value, since a gradient at Ti didn't settle.", "At Ti1, Vzz = −0.128 along c and η = 0, so ⁴⁹Ti has C_Q = 0.765 MHz and its highest NQR line at 0.164 MHz. A coarser mesh of k-points changes it by 21%.", "The gradient at Ti2 didn't settle, since its Vzz of about −0.04 changes by 0.04 on a coarser mesh of k-points.", "At Ti3, Vzz = +0.54 along c (towards a neighbouring Ti) and η = 0, so ⁴⁹Ti has C_Q = 3.24 MHz and its highest NQR line at 0.694 MHz. A coarser mesh of k-points changes it by 11%.", "Vzz at other sites: Ni +1.72, Ru1 +0.05, Ru2 +0.31.", "At another element's site that isn't called unsure, a coarser mesh of k-points may change the gradient by up to a quarter, or by 0.04 × 10²¹ V/m² where it is small."]}, "run_times": {"this_property": ["r²SCAN single point with electric field gradients, 2 runs (20 atoms, spin-polarised): 38 s (324 k-points) and 65 s (726 k-points) on 16 vCPUs (AMD EPYC)."]}}